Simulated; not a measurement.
{"formula": "Ba3In2O6", "space_group": "I4/mmm", "property": "point defect", "of": {"defect": "F on O's site", "site": ["O", "4e", 0, 0, 0.3016]}, "method": {"name": "HSE06 supercell at one k-point, with the atoms held where r²SCAN left them after a search in PBEsol, and corrected for its size", "program": "VASP 6.6.1, with our DFT code for the band gap and the permittivities, and pydefect 0.10.1 for the correction", "known_error": "Twenty donors' levels were 0.13 eV from measured ones on average, but the eight deeper than 0.1 eV were 0.3 off and the worst 1.2."}, "notes": ["Only the nearest neighbours are listed, so longer bonds may be left out.", "A shallow level's depth isn't the hybrid's own, since the model takes its mass and permittivity from the study in r²SCAN.", "The remaining notes are on the crystal's structure and ground state.", "The gap of an oxide of Zn, Cd, In or tetravalent Sn in r²SCAN is often half the real one."], "caution": "Some of these results are doubtful; see the notes after them.", "structure": {"cell": {"a": 4.203, "c": 21.653}, "sites": [["Ba", "2a", 0, 0, 0], ["Ba", "4e", 0, 0, 0.1831], ["In", "4e", 0, 0, 0.3977], ["O", "4e", 0, 0, 0.3016], ["O", "8g", 0, 0.5, 0.084]], "relaxed_in": "r²SCAN", "starting_structure": "a measured one from the Crystallography Open Database"}, "values": {"host_band_gap_eV": 2.1, "stable_charges": [1, 0], "transition_levels": [{"charges": "+1/0", "above_valence_band_eV": 2.09, "below_conduction_band_eV": 0.01, "kind": "shallow donor"}]}, "ground_state": {"method": "r²SCAN", "program": "our DFT code", "energy_above_hull_meV_per_atom": 0, "magnetic_order": "none"}, "notes_on_the_results": {"notes": ["Charges from +1 to −1 were calculated, in a supercell of 99 atoms whose images lie 12.6 Å apart. There, at one mean-value k-point, away from Γ, VASP relaxed eight defect structures with PBEsol, and then, with r²SCAN, the best at each charge that the defect held. A relaxation stops, often at its first step in the second functional, once it is predicted to gain under 4 meV more in the first or 8 meV in the second, and that gain is counted. One that runs out of steps may have up to 50 meV left. The size correction (after Kumagai and Oba) uses a static permittivity of 17 to 25 by axis. Of two sites it is on the one that is lowest at a charge of +1, by 0.09 eV in PBEsol. Its other charges were started only there, and on another site its levels may differ.", "VASP then ran HSE06 on two of the defect's structures and on the perfect cell, with the atoms held. Those are the states that were stable in r²SCAN or might become so, and the hybrid hasn't tested any other charge. The valence-band top is the perfect cell's highest level, moved by r²SCAN's step from its k-point to the true top, and the gap of 2.1 eV is HSE06's by our DFT code.", "As the Fermi level rises through the gap, the defect's charge goes from +1 to 0. (+1/0) is shallow: no deeper state of its electron was found, and a hydrogen-like model with a calculated band mass of 0.37 free-electron masses binds it by roughly 0.01 eV. No negative state was found to be stable in the gap.", "Counting from the valence-band top, the study from r²SCAN's energies, in the same gap, has (+1/0) shallow, about 0.01 eV from the conduction-band bottom by a hydrogen-like model.", "At a charge of +1, it has 1 In at 2.20 Å and 5 Ba at 2.70 to 3.08 Å, where O had 1 In at 2.08 Å and 5 Ba at 2.57 to 2.99 Å.", "In HSE06 some of the charge is in a band at a charge of 0, so that state is left out.", "At a charge of −1 the extra electrons spread widely from each of the search's usual starting structures that settled in PBEsol, whose conduction band lies too low. So three distorted starting structures were relaxed again at a k-point where that band lies 0.74 eV higher. None gave a settled structure with those electrons localised in the gap. A DX centre isn't ruled out.", "These further numbers aren't settled. A state at a charge of 0 isn't counted, since some of the charge is in a band. If it is counted, then by HSE06's own states, at +1 and 0, (+1/0) lies 0.19 eV inside the conduction band. The energy of so spread an electron depends on the cell. At its one k-point, the perfect crystal's lowest empty level lies 0.40 eV above the conduction-band bottom, and the electron gains up to 0.08 eV by exchange with itself."]}, "run_times": {"this_property": ["Our DFT code, r²SCAN single point (11 atoms, 64 k-points): 6 s on 4 vCPUs (AMD EPYC).", "Our DFT code, HSE06 single point with band energies (11 atoms, 147 k-points, bands at 2 k-points): 84 s on 16 vCPUs (AMD EPYC).", "Our DFT code, r²SCAN single point with band energies (11 atoms, 147 k-points, bands at 4 k-points): 22 s on 4 vCPUs (Intel Xeon).", "Our DFT code, r²SCAN DFPT Γ-point phonons, permittivity and Born charges with their ground state (11 atoms, 100 k-points, further k-points of its own for the field's response): 35 s on 16 vCPUs (AMD EPYC).", "pydefect, finite-size charge corrections, 8 runs: 2 to 3 s each on 4 vCPUs, summing to 19 s.", "Its runs, timed or not, include those on the perfect crystal, and the semilocal search for the defect's structures."]}}